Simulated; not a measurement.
{"formula": "SrHCl", "space_group": "P4/nmm", "property": "band gap", "method": {"name": "HSE06, without phonons or spin–orbit coupling, but for the values that name the coupling", "program": "dft", "known_error": "In our tests on ten ionic halides to which it gave 4 to 6 eV, HSE06 was 1.1 to 2.6 eV narrower than the measured band gap."}, "structure": {"origin_choice": 2, "cell": {"a": 4.103, "c": 6.979}, "sites": [["Sr", "2c", 0.25, 0.25, 0.202], ["H", "2a", 0.75, 0.25, 0], ["Cl", "2c", 0.25, 0.25, 0.6489]], "relaxed_in": "r²SCAN", "starting_structure": "a measured one from the Crystallography Open Database"}, "values": {"band_gap_eV": 5.08, "gap_type": "direct", "valence_top_at": "Z", "conduction_bottom_at": "Z", "least_direct_gap_eV": 5.08, "band_gap_with_spin_orbit_eV": 5.08}, "ground_state": {"method": "r²SCAN", "program": "dft", "energy_above_hull_meV_per_atom": 0, "band_gap_eV": 4.42, "magnetic_order": "none"}, "notes_on_the_results": {"notes": ["Spin–orbit coupling doesn't change the gap in r²SCAN on this structure, and so is taken not to change HSE06's."]}, "run_times": {"this_property": ["HSE06 single point with band energies (6 atoms, 75 k-points, bands at 6 k-points): 10 s on 16 vCPUs (AMD EPYC).", "r²SCAN+SOC single point with band energies (6 atoms, 72 k-points, with a search for the band edges over many further k-points): 7 s on 16 vCPUs (AMD EPYC).", "Together these used 4.5 vCPU-minutes.", "Of these, the runs added for a study of the band edges with spin–orbit coupling (methods run: r²SCAN+SOC) used 1.9 vCPU-minutes.", "A calculation may also rest on runs that weren't added for it."]}}